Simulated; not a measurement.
{"material": "amorphous Al₅₇Si₂₃Mg₂₀ oxide", "nominal_atomic_percent": {"Al": 22.66, "Mg": 7.95, "O": 60.24, "Si": 9.15}, "how_its_cells_were_made": "The learned potential PET-MAD-S 1.6 cooled 6 melts of about 98 atoms (starting temperature 3600 to 4500 K) at 80 to 98 K/ps, with its pressure corrected to DFT's, to 45% of their starting temperature, and then to 300 K in a few ps. VASP, in r²SCAN+rVV10 without spin, then relaxed each glass's atoms and volume at 0 K. Springs kept the hot anions from pairing. So fast a quench leaves more disorder than a real glass has, and the composition may really crystallise or unmix.", "cell": "Number 1 of 6. One cell's values scatter about the glass's.", "atoms_in_the_cell": {"Al": 22, "Mg": 8, "O": 59, "Si": 9}, "structure": {"method": "A learned potential's quench, last relaxed in r²SCAN+rVV10 by our DFT code.", "cubic_cell_side_angstrom": 10.605, "positions_angstrom": {"Al": [[7.47, 9.07, 4.02], [5.4, 1.37, 6.04], [8.89, 6.45, 7.44], [10.37, 2.75, 8.78], [10.1, 2.51, 0.8], [3.15, 4.35, 0.31], [10.19, 3.04, 4.02], [3.04, 7.56, 6.07], [2.79, 10.43, 2.47], [2.99, 10.17, 5.27], [5.33, 0.63, 3.23], [4.72, 8.07, 8.33], [2.13, 1.19, 10.28], [7.24, 6.73, 10.12], [5.98, 6.79, 5.67], [4.52, 8.16, 3.3], [4.3, 2.02, 1.07], [2.47, 4.36, 5.61], [7.19, 1.85, 0.55], [0.47, 1.13, 6.12], [9.96, 5.65, 10.1], [4.95, 0.68, 8.93]], "Mg": [[7.43, 8.96, 8.6], [8.02, 4.85, 5.47], [0.42, 6.05, 5.07], [1.57, 9.61, 8.13], [2.12, 3.36, 2.86], [8.0, 1.54, 4.74], [9.7, 10.43, 10.23], [1.1, 8.56, 3.81]], "O": [[2.68, 9.16, 6.69], [4.81, 3.75, 0.61], [3.92, 6.84, 2.36], [3.62, 4.02, 4.27], [7.43, 3.56, 0.74], [3.27, 8.33, 4.52], [0.04, 10.2, 6.86], [1.82, 0.0, 0.96], [0.19, 2.82, 2.36], [10.27, 9.02, 1.38], [4.63, 0.21, 4.99], [0.74, 9.27, 9.8], [2.95, 3.52, 7.04], [0.08, 8.03, 5.39], [7.48, 6.58, 6.41], [3.01, 7.84, 8.86], [9.72, 5.36, 6.36], [1.77, 7.22, 0.48], [5.4, 9.71, 8.38], [9.19, 8.18, 7.63], [7.04, 1.28, 6.72], [4.5, 9.76, 2.56], [2.22, 6.05, 5.96], [2.56, 2.71, 0.49], [4.67, 7.3, 6.72], [6.4, 5.96, 0.78], [3.57, 1.53, 2.63], [2.27, 1.13, 5.97], [3.04, 5.36, 9.58], [0.61, 6.31, 9.03], [10.0, 1.49, 4.86], [4.4, 1.58, 7.47], [8.51, 5.93, 9.12], [8.73, 2.59, 8.25], [8.29, 8.16, 2.77], [2.35, 0.86, 8.55], [0.75, 2.37, 7.41], [1.83, 10.4, 3.95], [6.98, 0.13, 3.72], [10.24, 3.9, 10.19], [5.88, 5.07, 5.24], [0.32, 1.56, 10.05], [5.88, 4.31, 2.81], [5.9, 1.45, 1.65], [6.53, 1.53, 9.4], [6.03, 7.95, 4.29], [1.17, 6.66, 3.26], [8.81, 1.27, 0.74], [4.03, 0.87, 10.38], [8.06, 8.31, 0.04], [8.44, 9.43, 5.44], [2.13, 8.66, 2.12], [8.52, 3.47, 4.26], [8.44, 10.6, 8.69], [2.34, 5.01, 1.69], [6.19, 7.4, 8.96], [9.54, 6.44, 1.0], [1.03, 3.93, 4.61], [5.75, 2.48, 4.68]], "Si": [[5.25, 3.97, 4.23], [9.72, 8.96, 6.29], [9.01, 7.93, 1.36], [2.65, 1.97, 7.34], [2.32, 6.64, 2.11], [6.2, 4.46, 1.24], [2.1, 6.66, 9.52], [7.73, 1.36, 8.22], [1.22, 8.98, 0.74]]}}, "density": {"method": "The volume that VASP's r²SCAN+rVV10 gave after the learned potential's quench.", "known_error": "It was 4% from the measured density (root mean square) in 45 oxide glasses and dense films.", "g_per_cm3": 2.76}, "thermal_conductivity": {"method": "Calculated by the harmonic theory of Allen and Feldman, in r²SCAN+rVV10 without spin, by our plane-wave PAW DFT code. That relaxed the cell's atoms again at its volume, to 0.003 eV/Å, and found its force constants by perturbation theory, at 500 eV and Γ. They were interpolated to 4×4×4 wavevectors, with the long-ranged forces of the Born charges. A mode's diffusivity sums its couplings to the others by the heat flux, and we gave that sum's delta function a Gaussian's standard deviation of 1.5 meV, which is four spacings of the lower half of the modes. The modes have Bose–Einstein statistics, and the structure is frozen at every temperature. Anharmonicity, the long free paths of sound waves, any electrons' heat and a film's interfaces are left out.", "known_error": "It usually reads low, and it failed its check on films. For about 55 bulk oxide glasses at room temperature, it gave a median 0.8 of the measured value, and 0.65 to 1.1 for eight in ten. About a quarter of those were measured as diffusivities, which we multiplied by our own heat capacities. For 19 oxide and nitride films the median was 0.8 too, but that range was 0.5 to 1.6, and it predicted the changes between one laboratory's films no better than assuming none. In–Zn and In–Ga–Zn oxides read 0.45 to 0.75, and no oxide of Hf or Zr could be checked. Other temperatures are nearly unchecked, and the cold values can be much lower still, as Si₃N₄'s was at 100 K.", "at_300_k_w_per_m_k": 1.19, "along_x_y_and_z_at_300_k_w_per_m_k": [1.24, 1.11, 1.21], "by_temperature_w_per_m_k": {"100 K": 0.504, "150 K": 0.761, "200 K": 0.95, "250 K": 1.09, "300 K": 1.19, "400 K": 1.32, "500 K": 1.39, "600 K": 1.44}}, "dielectric_response": {"method": "Perturbation theory in r²SCAN+rVV10 by our DFT code, on a shifted 2×2×2 mesh, with the ions' part from the harmonic modes at Γ. One soft mode can dominate that part in a cell.", "known_error": "These weren't themselves checked against measurements. In 356 oxide cells both constants were a median 2% above those of a method in VASP, whose static constant erred by about 25% against measured oxides. That one was 1.6 to 1.8 times too high for five of nine films with much La or Zr, and only 0.4 to 0.6 of the four highest measured constants, those of Nb₂O₅, SrTa₂O₆, LaLuO₃ and a bismuth borate.", "electronic_dielectric_constant": 2.56, "static_dielectric_constant": 7.0, "mean_born_charges_e": {"Al": 2.65, "Mg": 2.0, "O": -1.74, "Si": 3.18}}, "run_times": ["r²SCAN+rVV10 relaxation, perturbation theory with a field and Allen–Feldman sums in our DFT code (98 atoms): 318 s on 16 vCPUs (AMD EPYC)."]}